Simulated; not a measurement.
{"formula": "Tl2Pd3(P2O7)2", "space_group": "Imma", "property": "effective masses", "method": {"name": "r²SCAN without spin–orbit coupling or phonons, as the bare bands' conductivity masses, averaged over each edge's carriers at 300 K", "program": "The DFT code and BoltzTraP2 26.3.1"}, "notes": ["A carrier's mass is the harmonic mean over directions.", "The distance to the next band is the least at one k-point, among the states within 0.1 eV of the edge.", "A density-of-states mass gives the effective density of states at 300 K, and can lie under the conductivity mass where a band isn't parabolic.", "Spin–orbit coupling on its heavy atoms can change the masses markedly.", "Coordinates of k are in the reciprocal axes of the conventional cell.", "The remaining notes are on the crystal's structure and ground state.", "In our tests on compounds of Rh, Ir, Pd, Pt or Au with oxygen or a halogen, the gap in r²SCAN was typically 30 to 50% narrower than HSE06's, which may itself be too wide."], "caution": "Some of these results are doubtful; see the notes after them.", "structure": {"cell": {"a": 10.011, "b": 14.091, "c": 10.034}, "sites": [["Tl", "8h", 0, 0.0258, 0.3116], ["Pd", "4a", 0, 0, 0], ["Pd", "4c", 0.25, 0.25, 0.25], ["Pd", "4e", 0, 0.25, 0.55], ["P", "16j", 0.2187, 0.1495, 0.978], ["O", "8i", 0.1682, 0.25, 0.9209], ["O", "16j", 0.1324, 0.142, 0.5545], ["O", "16j", 0.1426, 0.0733, 0.9028], ["O", "16j", 0.1867, 0.1465, 0.1269]], "relaxed_in": "r²SCAN", "starting_structure": "a calculated one from the Materials Project"}, "values": {"electron_mass_mₑ": 1.9, "electron_masses_by_direction_mₑ": {"along a": 1.0, "along b": 1.8, "along c": 16}, "electron_density_of_states_mass_mₑ": 2.6, "effective_density_of_conduction_states_at_300_K_per_cm3": 1.1e+20, "conduction_bottom_at": "zone-boundary point k = (0, 1, 0)", "distance_to_the_next_conduction_band_eV": 0.09, "hole_mass_mₑ": 7.3, "hole_masses_by_direction_mₑ": {"along b": 5.3, "along a": 6.9, "along c": 13}, "hole_density_of_states_mass_mₑ": 6.3, "effective_density_of_valence_states_at_300_K_per_cm3": 4e+20, "valence_top_at": "Γ", "distance_to_the_next_valence_band_eV": 0.0}, "ground_state": {"method": "r²SCAN", "program": "dft", "energy_above_hull_meV_per_atom": 0, "magnetic_order": "none"}, "notes_on_the_results": {"notes": ["The gap of these bands, 1.73 eV, is well under HSE06's with spin–orbit coupling, 3.37, so their edges may be other states than the real ones, or have other shapes."], "on_the_method": {"known_error": "We have no test on bands as narrow as its holes', whose masses depend strongly on the functional, and whose real carriers often hop as small polarons."}}, "run_times": {"this_property": ["r²SCAN single point with band energies, 6 runs (46 atoms, 16 k-points): from 15 s (bands at 17 k-points) to 3.2 min (bands at 320 k-points) on 16 vCPUs (AMD EPYC), summing to 10 min.", "BoltzTraP2, band interpolation and Boltzmann transport (46 atoms, 14 bands, 382 irreducible k-points): 8 s on 4 vCPUs (Intel Xeon).", "Together these used 2.7 vCPU-hours."]}}